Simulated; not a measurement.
{"material": "amorphous Al₃O₃N", "defect": "Si in place of Al", "method": "These results are calculated by density functional theory, in the hybrid HSE06 unless a key names another functional. The film is modelled by 6 periodic cells, with no surface, which were chosen from 12 for a low energy and a wide gap. First the learned potential PET-MAD-S 1.6 quenched them from the melt at about 60 K/ps, with springs to keep hot anions from pairing. r²SCAN then aged each by keeping whichever of over 100 local disturbances lowered it, and r²SCAN+rVV10 relaxed it to zero stress. Plain r²SCAN then relaxed its atoms once more. Each site is a random Al atom of a cell. The film only relaxes about the defect, and isn't melted or annealed with it, so an impurity that was there during growth may be bonded otherwise. Our plane-wave PAW DFT code relaxed each charge at fixed volume and spin, first in r²SCAN (500 eV) from distorted starts and from the neighbouring charges' structures, and then in HSE06 (450 eV) from the best of those, at the k-point (¼, ¼, ¼), with Γ too for the band edges. Spin–orbit coupling and zero-point motion are left out. Charged cells have Kumagai and Oba's correction, and vertical levels that of Gake et al., both in our own code, with the film's dielectric constants from perturbation theory in r²SCAN, at Γ in one to three of its cells.", "known_error": "In our tests, mostly on vacancies, H and main-group guests in oxides and nitrides, a site's thermodynamic level in HSE06 moved by 0.05 eV in VASP at the same structures (root mean square), by 0.2 in a cell four times as large, and by 0.2 with 60% more starts, which moved a mean of six sites by 0.1. Most hardly moved, and a few by 1 eV or more. Those starts moved HSE06's vertical levels by 0.4 eV, and formation energies in both HSE06 and r²SCAN by 0.2, apart from two sites in Si₃N₄. Where we compared them, HSE06's gaps of such cells lay from about 1.5 eV under measured ones (SiO₂ and AlN) to about 1 over (Nb₂O₅), so whether a level near an edge is in a real film's gap isn't settled.", "check_against_measurements": "We found no measured level of an identified defect in an amorphous nitride. In HSE06, eleven vertical levels in amorphous oxides were 0.9 eV from measured absorption, photoemission and detrapping energies (root mean square), which misses our bar of 0.6, though an absorption also has the attraction that these leave out. The error in a change was 1.2 eV, against 2.1 for predicting none. HSE06's thermodynamic levels in two silicate glasses failed against redox potentials in melts: under 80% of pairs were in order, and changes were worse than predicting none. A melt compensates each charge and these cells don't, and the errors follow the defect's charge, by about 1 eV for each unit.", "definitions": "A level is the Fermi level at which two relaxed charges are equal in energy, whatever barrier lies between them. A vertical level keeps the atoms of its first charge, and has no attraction between electron and hole. Each method's edges are its own highest filled and lowest empty levels of the same cell with nothing added. They can be tail states, and they and the film's own traps can lie on the miscoordinated atoms that a fast quench leaves. U is the level at which a charge gains an electron less that at which it loses one. It is given only at sites where every carrier is on or beside the defect, and the spin on the Si changes in both steps with no bond between anions made or broken, so its mean needn't be the difference of the mean levels. A carrier counts as spread if under about half of it lies in a sphere of 15 atoms' volume. So small a cell can't hold a shallow, hydrogen-like state. A state with no unpaired electron is spin-restricted. Each method has its own state of each charge, which is the lowest that it found, except that one with a spread carrier has to be 0.7 eV lower to count, and one with a carrier trapped elsewhere 0.5 eV. Charges that weren't tried can be lower, as the film itself can trap further carriers. A bond is any contact within 0.45 Å of the covalent radii's sum that no third atom bridges at over 80°. Formation energies have the Fermi level at the method's own valence edge, and exchange atoms with Si and fcc Al. They leave out what the glass itself gained, where undoing the defect shows a gain. If the Si held all the change, its formal valence would be the charge plus 3. An atom's spin or share is that in its Voronoi cell.", "charges_tried": ["+1", "0", "−1"], "site": "2 of 6", "place_angstrom": [10.69, 5.09, 6.1], "bonds_of_the_Al_that_was_there_in_r2scan": "O at 1.84, O at 1.87, O at 1.90, O at 1.92, O at 2.04, N at 2.19 Å", "the_host_cells_atoms_by_number_of_bonds_in_r2scan": {"Al": {"4": 33, "5": 14, "6": 1}, "N": {"4": 16}, "O": {"2": 1, "3": 46, "4": 1}}, "structure_before_relaxing_made_from_the_r2scan_host": {"lattice_angstrom": [[10.83, -0.021, -0.147], [-0.018, 10.621, 0.015], [-0.146, 0.015, 10.441]], "positions_angstrom": {"Al1": [5.33, 10.4, 3.78], "Al2": [3.83, 0.73, 1.38], "Al3": [0.95, 2.64, 6.53], "Al4": [10.08, 8.61, 6.7], "Al5": [8.13, 3.46, 7.27], "Al6": [7.91, 5.09, 4.01], "Al7": [6.47, 2.72, 2.48], "Al8": [2.58, 6.71, 5.22], "Al9": [0.28, -0.1, 8.35], "Al10": [0.52, 5.83, 0.44], "Al11": [1.4, 1.16, 0.45], "Al12": [2.4, 9.8, 6.02], "Al13": [5.52, 9.74, 6.76], "Al14": [6.26, 5.84, 8.37], "Al15": [10.57, 10.01, 4.4], "Al16": [7.61, 9.39, 5.25], "Al17": [5.13, 4.28, 5.08], "Al18": [6.81, 8.02, 2.64], "Al19": [9.78, 3.62, 1.84], "Al20": [5.9, 6.08, 0.78], "Al21": [2.0, 3.89, 9.03], "Al22": [5.61, 6.8, 5.37], "Al23": [7.56, 3.8, 10.16], "Al24": [9.07, 10.27, 0.11], "Al25": [6.55, 1.73, 5.51], "Al26": [9.34, 2.59, 4.32], "Al27": [3.84, 0.28, 8.81], "Al28": [3.45, 6.28, -0.08], "Al29": [4.07, 6.45, 3.14], "Al30": [4.03, 7.61, 7.81], "Al31": [8.48, 0.0, 2.88], "Al32": [1.47, 7.63, 7.89], "Al33": [8.14, 0.36, 7.85], "Al34": [9.42, 7.2, 4.07], "Al35": [9.36, 6.21, 8.26], "Al36": [2.45, 9.14, 3.05], "Al37": [1.61, 2.55, 3.37], "Al38": [6.6, 0.96, -0.03], "Al39": [2.16, 9.0, 0.1], "Al40": [8.26, 7.08, 0.03], "Al41": [3.68, 1.49, 5.9], "Al42": [1.11, 5.94, 3.24], "Al43": [5.14, 3.01, 8.13], "Al44": [5.31, 8.86, -0.07], "Al45": [10.78, 8.47, 1.59], "Al46": [10.2, 2.21, 9.25], "Al47": [3.98, 3.88, 2.24], "N48": [4.31, 5.56, 1.53], "N49": [4.08, 5.74, 4.91], "N50": [10.48, 0.5, 9.99], "N51": [4.77, 9.23, 8.45], "N52": [2.74, 0.24, 10.27], "N53": [6.61, 7.81, 0.82], "N54": [2.71, 8.03, 6.5], "N55": [2.49, 7.31, 3.38], "N56": [9.31, 8.7, 5.09], "N57": [7.06, 0.17, 6.4], "N58": [6.74, 4.03, 8.42], "N59": [4.36, 10.44, 5.41], "N60": [8.26, 3.55, 3.0], "N61": [5.06, 2.73, 6.18], "N62": [-0.16, 6.99, 7.38], "N63": [7.04, 9.61, 3.5], "O64": [1.22, 4.16, 7.43], "O65": [0.57, 9.86, 6.54], "O66": [10.7, 7.27, 2.91], "O67": [7.95, 6.73, 3.15], "O68": [5.43, 3.91, 3.37], "O69": [5.04, 6.16, 9.61], "O70": [2.9, 0.61, 7.28], "O71": [1.05, 7.47, 0.61], "O72": [1.55, 9.93, 4.37], "O73": [9.31, 0.78, 4.34], "O74": [8.66, 2.04, 8.21], "O75": [3.65, 3.57, 8.73], "O76": [5.44, 7.45, 3.58], "O77": [5.31, 1.39, 8.89], "O78": [1.87, 5.15, 10.28], "O79": [1.11, 5.73, 5.05], "O80": [7.54, -0.07, 9.43], "O81": [1.16, 2.73, -0.46], "O82": [10.95, 5.01, 1.82], "O83": [4.59, 2.29, 1.76], "O84": [6.26, 1.41, 3.76], "O85": [10.7, 2.56, 2.94], "O86": [9.31, 8.52, 0.47], "O87": [3.93, 10.11, 2.73], "O88": [5.23, 6.51, 7.14], "O89": [6.66, 5.3, 5.25], "O90": [7.48, 5.35, 0.52], "O91": [7.72, 6.85, 8.64], "O92": [2.14, 1.5, 2.04], "O93": [9.98, 9.72, 2.68], "O94": [10.52, 3.32, 5.43], "O95": [9.37, 5.64, 4.89], "O96": [2.41, 4.09, 3.03], "O97": [6.35, 8.34, 5.93], "O98": [9.41, 3.28, 0.08], "O99": [9.66, 6.06, 9.97], "O100": [9.35, 4.68, 7.42], "O101": [9.41, 9.77, 7.85], "O102": [1.44, 9.54, 1.67], "O103": [2.12, 2.13, 5.17], "O104": [2.76, 6.8, 8.72], "O105": [6.78, 2.63, 0.64], "O106": [5.39, 10.5, 0.67], "O107": [8.13, 0.56, 1.3], "O108": [7.92, 2.83, 5.64], "O109": [3.71, 8.1, 0.36], "O110": [0.3, 1.59, 7.77], "O111": [1.25, 9.09, 8.89], "Si112": [10.69, 5.09, 6.1]}}, "gap_in_hse06_ev": 4.77, "gap_in_r2scan_ev": 3.84, "levels": [{"charges": "+1/0", "above_valence_edge_in_hse06_ev": 4.62, "below_conduction_edge_in_hse06_ev": 0.14, "above_valence_edge_in_r2scan_ev": 3.85, "notes_on_hse06": ["Here a carrier lies mainly on the film's atoms beyond the defect's first neighbours at charge 0, in a trap that the film has anyway or that the defect made."]}, {"charges": "0/−1", "above_valence_edge_in_hse06_ev": 4.34, "below_conduction_edge_in_hse06_ev": 0.43, "above_valence_edge_in_r2scan_ev": 3.65, "notes_on_hse06": ["Here a carrier lies mainly on the film's atoms beyond the defect's first neighbours at charge 0, in a trap that the film has anyway or that the defect made."]}, {"charges": "+1/−1", "above_valence_edge_in_hse06_ev": 4.48, "below_conduction_edge_in_hse06_ev": 0.29, "above_valence_edge_in_r2scan_ev": 3.75}], "vertical_levels": [{"from_charge": "−1", "to_charge": "0", "above_valence_edge_in_hse06_ev": 0.78, "below_conduction_edge_in_hse06_ev": 3.99}], "states_in_hse06": [{"charge": "+1", "unpaired_electrons": 0, "lowest_of_the_charges_tried_at_fermi_levels": "below 4.48 eV", "formation_energy_in_r2scan_ev": 0.1, "correction_included_in_hse06_ev": 0.24, "bonds_of_the_added_Si": "O at 1.75, O at 1.77, O at 1.79, O at 1.83, O at 1.91, N at 2.06 Å", "unpaired_electrons_tried_in_either_method": [0], "starts": {"HSE06": 1, "r²SCAN": 7}, "largest_force_ev_per_angstrom": 0.018, "relaxed_positions_of_atoms_that_moved_over_0.15_angstrom": {"O64": [1.09, 4.27, 7.37], "O75": [3.57, 3.55, 8.55]}}, {"charge": "0", "unpaired_electrons": 1, "carriers": "some trapped elsewhere in the film", "formation_energy_in_r2scan_ev": 3.95, "bonds_of_the_added_Si": "O at 1.77, O at 1.79, O at 1.83, O at 1.84, N at 1.88, O at 1.94 Å", "atoms_with_most_spin": [{"atom": "Al4", "spin": 0.28, "from_the_added_atom_angstrom": 3.5, "bonds": "O at 1.80, N at 1.80, N at 1.95, O at 1.96 Å"}, {"atom": "Al35", "spin": 0.27, "from_the_added_atom_angstrom": 2.8, "bonds": "O at 1.78, O at 1.81, O at 1.83, N at 1.94 Å"}, {"atom": "N62", "spin": 0.13, "from_the_added_atom_angstrom": 1.9, "bonds": "Al at 1.82, Si at 1.88, Al at 1.94, Al at 1.95 Å"}], "other_minima": [{"uncorrected_energy_over_this_in_hse06_ev": 0.52, "unpaired_electrons": 1, "carriers": "on or beside the defect"}, {"uncorrected_energy_over_this_in_hse06_ev": 0.63, "unpaired_electrons": 1, "carriers": "on or beside the defect"}], "unpaired_electrons_tried_in_either_method": [1], "starts": {"HSE06": 3, "r²SCAN": 12}, "largest_force_ev_per_angstrom": 0.025, "relaxed_positions_of_atoms_that_moved_over_0.15_angstrom": {"Al4": [9.95, 8.48, 6.79], "Al35": [9.28, 6.4, 8.14], "N62": [0.02, 6.79, 7.21], "O75": [3.58, 3.55, 8.57], "O91": [7.6, 6.81, 8.73], "O100": [9.33, 4.8, 7.3]}}, {"charge": "−1", "unpaired_electrons": 0, "carriers": "on or beside the defect", "lowest_of_the_charges_tried_at_fermi_levels": "above 4.48 eV", "formation_energy_in_r2scan_ev": 7.6, "correction_included_in_hse06_ev": 0.12, "bonds_of_the_added_Si": "O at 1.77, O at 1.82, O at 1.83, O at 1.89 Å", "other_minima": [{"uncorrected_energy_over_this_in_hse06_ev": 0.28, "unpaired_electrons": 0}], "unpaired_electrons_tried_in_either_method": [0, 2], "starts": {"HSE06": 2, "r²SCAN": 27}, "largest_force_ev_per_angstrom": 0.022, "relaxed_positions_of_atoms_that_moved_over_0.15_angstrom": {"Al3": [0.76, 2.36, 6.29], "Al15": [10.68, 10.19, 4.48], "Al21": [1.96, 3.88, 8.88], "Al25": [6.84, 1.66, 5.25], "Al26": [9.42, 2.46, 4.33], "Al31": [8.33, -0.04, 2.79], "Al34": [9.46, 7.26, 4.2], "N56": [9.34, 8.84, 5.12], "N61": [5.2, 2.67, 6.12], "O64": [1.09, 4.09, 7.26], "O65": [0.73, 9.77, 6.72], "O73": [8.36, 1.05, 4.11], "O75": [3.61, 3.58, 8.53], "O83": [4.53, 2.33, 1.62], "O84": [5.95, 1.43, 3.67], "O93": [9.98, 9.91, 2.78], "O94": [10.62, 1.24, 5.08], "O103": [2.25, 2.2, 5.11], "O107": [8.06, 0.48, 1.19], "O108": [8.05, 2.93, 5.65], "Si112": [10.71, 4.69, 5.9]}}]}